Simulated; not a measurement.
{"formula": "V4MnRu", "space_group": "P4/mmm", "property": "optical response and colour of a metal", "method": {"name": "r²SCAN", "program": "dft", "known_error": "In our tests on 21 metals, its reflectance near 633 nm missed the measured one by 4 percentage points in the median, but by 19 to 28 in copper, TiN and AuAl₂, and in an earlier test by 38 in VN."}, "notes": ["The spectrum is that of independent particles, without local fields or spin–orbit coupling. The free electrons' damping isn't calculated, but taken as 0.1 eV. The transitions between bands are smeared by 0.1 eV, and their lifetimes, which would smooth peaks and dips, are left out.", "A reflectance is a flat surface's at normal incidence, and the colour is that of its mirror reflection in daylight. They and ε are means over polarisations. The film is free-standing and has that mean ε, and the sunlight is AM1.5G. The sphere is far smaller than the wavelength, and a value for a range is a mean over photon energy. The dip is the lowest clear local minimum from 390 to 750 nm, and its place is only rough.", "These are the figures of the magnetic order that is given, and can change much with that order. The plasma energy and colour can be far off if the moments are false.", "The lowest plasmon is taken as the first energy at which ε₁ rises through zero with an ε₂ under 2, or under 5 if that zero is sharp. The strongest peak of energy loss can lie far higher. Over 8 eV ε₁ often grazes zero, so the plasmon can be many eV wide, and another zero could have counted. Its energy hasn't been tested against measurement.", "The remaining notes are on the crystal's structure and ground state.", "r²SCAN can give a metal moments that are too large, or that the real one lacks, and can choose the wrong order."], "values": {"unscreened_plasma_energy_of_free_electrons_eV": 3.69, "least_unscreened_plasma_energy_over_polarisations_eV": 2.39, "polarisation_of_plasmon_and_onset": "across c", "lowest_plasmon_eV": 10.52, "interband_onset_eV": null, "reflectance_percent": {"450 nm": 59, "550 nm": 60, "633 nm": 59, "650 nm": 59}, "permittivity_at_633_nm": {"ε1": 8.5, "ε2": 35}, "dip_in_reflectance": {"wavelength_nm": 490, "reflectance_percent": 58}, "interband_ε2": {"0.5 eV": 89, "0.75 eV": 69, "1 eV": 55, "1.25 eV": 36, "1.5 eV": 33, "2 eV": 35, "3 eV": 29, "5 eV": 10}, "colour_CIELAB": {"L*": 81, "a*": 0, "b*": 1, "C*": 1}, "sunlight_absorbed_by_an_opaque_piece_percent": 38, "daylight_through_a_10_nm_film_percent": 13, "width_of_hyperbolic_range_eV": 0.0, "absorption_of_a_small_sphere_in_water_um2_per_um3": {"400 to 700 nm": 8.0, "700 to 1350 nm": 3.6}, "mean_interband_ε2_from_800_to_2500_nm": 54}, "structure": {"cell": {"a": 2.956, "c": 8.99}, "sites": [["V", "2g", 0, 0, 0.3306], ["V", "2h", 0.5, 0.5, 0.1639], ["Mn", "1a", 0, 0, 0], ["Ru", "1d", 0.5, 0.5, 0.5]], "relaxed_in": "r²SCAN", "starting_structure": "a calculated one from the Open Quantum Materials Database"}, "ground_state": {"method": "r²SCAN", "program": "dft", "energy_above_hull_meV_per_atom": 27, "magnetic_order": "antiferromagnetic"}, "notes_on_the_results": {"notes": ["The free electrons' plasma energy is 3.69 eV (4.2 across c and 2.4 along c). The plasmon is given for light polarised across c, where the crystal conducts best. That polarisation's ε₁ first rises through zero at 0.79 eV, but with an ε₂ of 61 that is too damped to count as a plasmon. The lowest zero that is sharp, or has little loss, is the plasmon at 10.52 eV.", "For light polarised across c, the ε₂ of the transitions between bands is already over 1 at 0.3 eV, the lowest energy that is looked at, so no onset is given. A clear window, in which it stays under 1 just above the plasmon, is looked for only where the plasmon lies under 5 eV.", "At 633 nm, depending on the polarisation, it reflects 60% across c and 57% along c, a contrast of 3 points.", "The absorption of a small sphere of it in water has no strong, clear peak between 0.5 and 5 eV, but rises to 38 μm² per μm³ by 5 eV. The sphere's plasmon needs ε₁ near −3.5 and a small ε₂.", "From 0.3 eV, the lowest energy that is looked at, to 0.77 eV, ε₁ is negative for one polarisation and positive for another, and that is the widest of several such stretches. But to count as hyperbolic it has to be larger in size than ε₂ in both, and no such range is 0.05 eV wide. Within that stretch it comes nearest at 0.37 eV, where ε is −36 + 119i across c and 31 + 105i along c."]}, "run_times": {"this_property": ["r²SCAN single point with independent-particle optics (12 atoms, 576 k-points, 288-point k-mesh for the optics, 195 bands, k·p interpolation between the k-points, spin-polarised): 1.9 min on 16 vCPUs (AMD EPYC)."]}}